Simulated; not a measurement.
{"fragment": "cyclo[CCCHCHCH]", "formula": "C5H3", "face": "Ru(10-11)", "about": "Part of a network of reactions for the thermal atomic layer deposition of Ru on itself. The slab was cut from the crystal at rev-vdW-DF2's lattice (a = 2.711, c = 4.276 Å), and is 6.5 Å thick, with its lowest 50% of atoms held. In rev-vdW-DF2 its surface energy is 10% above that of the lowest face that was tried, (0001). In rev-vdW-DF2's tests of this slab with Cl, CO and an adatom, a finer k-mesh than the energies' moved an energy of adsorption by up to 0.02 eV (1.0%), a wider cell (where the site was the same) by 0.008 eV (0.4%), and more held layers by 0.09 eV (4.8%), where the percentages are of those energies' mean size.", "method": "Plane-wave PAW DFT. rev-vdW-DF2 made the structures and vibrations, from starts that learned potentials proposed, and r²SCAN+rVV10, optB88-vdW and RPBE are single points on those structures. optB88-vdW is close kin to rev-vdW-DF2, so their agreement shows little, and RPBE has no dispersion, so it binds large fragments too weakly. A star marks what is adsorbed. Each fragment is alone in its cell on a clean face, where a film that grows is crowded and rough. Energies are electronic, with no zero-point energy unless they say so. The slab is Ru56, with its lowest 28 atoms held, in a cell of 0.93 nm² by 25 Å, with a dipole correction. Its k-mesh is 2×2 shifted for structures and 3×3 for energies, which are extrapolated from a Gaussian smearing of 0.2 eV. Each energy had a search for lower electronic states. rev-vdW-DF2's also tested for a magnet, and the other methods have spin only where it found one. Free molecules and solids were relaxed in rev-vdW-DF2 too, in cells and meshes of their own, and each method has one cutoff for them and the slab. Atoms count as bonded within 1.22 times the sum of their covalent radii plus 0.1 Å, and hollows of different stacking aren't told apart. Wavenumbers are with the slab held still, so by the reduced mass the stretch of a bond to one of its atoms is too low, by up to about half where that atom is much the lighter.", "search": "The learned potential PET-MAD relaxed 112 starts, which were made by docking it at random sites. It then tried 96 changes to the lowest. Another learned potential relaxed 144 more starts. DFT relaxed 5 of the proposed structures.", "known_errors": ["Against 9 binding energies of H, O and small molecules on Ru, Rh and Ir, derived from measurements, the mean absolute error was 0.33 eV (29% of the mean size) in rev-vdW-DF2, 0.49 (43%) in r²SCAN+rVV10, 0.33 (29%) in optB88-vdW and 0.29 (25%) in RPBE. In rev-vdW-DF2, all of them were too strong. RPBE's error is mostly that of NH₃ and two alkanes, which it binds too weakly or not at all. In rev-vdW-DF2, 7 differences between them of over 0.2 eV (0.61 on average) were 25% off, and 100% had the right sign. So rev-vdW-DF2 missed our pass mark (0.2 eV and 25%, with differences under 50% off and 85% right in sign). Trends between faces are barely tested. No measured case had a halogen, a precursor or a large ligand, or was on Mo or a compound.", "A random 75 early fragments were searched again, about three times as hard and from another seed. In rev-vdW-DF2 that found a state over 0.1 eV lower (3% of a mean formation energy) in 6 of them, by at most 0.8 eV. The larger ones among them had had about 50 to 65 starts on PET-MAD, where later ones have 112."], "first_starts_that_became_something_else_on_PET-MAD": {"CCHCHCHC*": 1, "CCHCCC* + 2 H*": 1, "CHCCCHC* + H*": 1}, "formation_energy_eV": {"reaction": "5 CH4(g) → cyclo[CCCHCHCH]* + 8.5 H2(g)", "rev-vdW-DF2": 4.51, "r²SCAN+rVV10": 5.11, "optB88-vdW": 4.67, "RPBE": 6.36, "range": "1.85 eV, 36% of their mean size (0.60 eV without RPBE)", "signs": "agree"}, "in_rev-vdW-DF2": {"bonded": "C to 2 Ru (×2); C to 1 Ru (×3)", "bonds_to_the_slab_Å": {"C1–Ru(s)": [2.06, 2.17], "C2–Ru(s)": [2.06, 2.17], "C3–Ru(s)": [2.19], "C5–Ru(s)": [2.3], "C7–Ru(s)": [2.19]}, "own_bonds_Å": {"C1–C2": 1.46, "C2–C3": 1.46, "C3–H4": 1.09, "C3–C5": 1.48, "C5–H6": 1.1, "C1–C7": 1.46, "C5–C7": 1.48, "C7–H8": 1.09}, "bader_charge_e": -0.8, "bader_charges_e": {"C1": -0.29, "C2": -0.29, "C3": -0.12, "H4": 0.06, "C5": -0.14, "H6": 0.05, "C7": -0.12, "H8": 0.06}, "work_function_eV": {"clean": 5.2, "with_it": 4.79}, "d_band_centre_of_the_bonded_atoms_when_clean_eV": -1.38, "largest_move_of_a_slab_atom_Å": 0.14, "wavenumbers_cm-1": "154 218 238 313 385 425 555 601 715 766 768 808 831 910 954 995 1046 1148 1177 1255 1258 3013 3078 3079", "poses_and_their_eV_above_it_on_the_structures_mesh": [["C to 2 Ru (×2); C to 1 Ru (×3)", 0.0], ["C to 2 Ru (×2); C to 1 Ru (×3)", 0.42], ["C to 2 Ru (×2); C to 1 Ru (×2)", 0.44], ["C to 2 Ru (×2)", 0.52]], "structure_Å": "C1 0.00 0.00 1.39; C2 0.00 -1.46 1.39; C3 1.30 -1.91 1.88; H4 1.50 -2.87 2.36; C5 2.17 -0.72 2.05; H6 2.97 -0.72 2.80; C7 1.29 0.46 1.87; H8 1.48 1.42 2.36; Ru(s) 1.18 0.66 -0.30; Ru(s) -1.47 0.68 0.13; Ru(s) 1.19 -2.10 -0.30; Ru(s) -1.47 -2.13 0.13; Ru(s) 3.42 -0.72 0.13"}, "run_times": ["a search for a fragment's poses with the learned potential PET-MAD (64 atoms): 584 s on 16 vCPUs (Intel Xeon).", "relaxations with a learned potential, and not DFT (64 atoms): 10 s on one shared H100.", "rev-vdW-DF2 relaxation of a slab, 6 runs (56 to 64 atoms): 27 to 283 s each on 16 vCPUs (AMD EPYC, Intel Xeon).", "rev-vdW-DF2 single point on a slab, with a search for lower electronic states, 3 runs (56 to 64 atoms): 19 to 386 s each on 16 vCPUs (AMD EPYC).", "r²SCAN+rVV10 single point on a slab, with a search for lower electronic states, 2 runs (56 to 64 atoms): 107 to 149 s each on 16 vCPUs (AMD EPYC).", "optB88-vdW single point on a slab, with a search for lower electronic states, 2 runs (56 to 64 atoms): 63 to 68 s each on 16 vCPUs (Intel Xeon).", "RPBE single point on a slab, with a search for lower electronic states, 2 runs (56 to 64 atoms): 29 to 55 s each on 16 vCPUs (AMD EPYC, Intel Xeon).", "rev-vdW-DF2 force constants of an adsorbate by finite differences in the DFT code, 2 runs (64 atoms): 324 to 434 s each on 16 vCPUs (AMD EPYC)."]}